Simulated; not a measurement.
{"formula": "Ca2ScMoO6", "space_group": "P2_1/c", "property": "relaxed structure and formation energy", "method": {"name": "r²SCAN+U (U = 2.7 eV on Mo)", "program": "dft", "known_error": "On oxides and halides with a U in our tests, it missed measured formation enthalpies by 0.03 eV per atom and volumes by 1% on average. Its competing phases and elements may have used any of our builds. Put on one zero, their energies agreed within 0.13 meV per atom in nine of ten, but about one magnetic run in fifty ended in another state."}, "notes": ["A learned potential took the relaxation's first steps, and DFT finished it. No distortion of lower symmetry was looked for, except any that an order of spins or orbitals brings, so the crystal may be unstable against one.", "The hull is built from a list of measured and predicted phases of these elements, in the same method. Most of those were relaxed by a learned potential and then loosely by DFT, which in a few left the potential's cell as it was.", "The energies of the metals with a U, and of O₂, F₂ and Cl₂, each have a shift that is fitted to measured formation enthalpies.", "A label such as O1 counts that element's sites, in the structure's order.", "The formation energy is relative to fcc Ca, hcp Sc (ferromagnetic in r²SCAN, unlike the real metal; the moments lower that metal by about 40 meV per Sc atom), Mo's fitted energy and O₂'s fitted energy.", "Our list of phases has no other structure of this formula, so none was compared.", "The gap in r²SCAN+U may be too narrow, but a U on Mo or W can also open a gap in a crystal that is really a metal.", "r²SCAN+U can choose the wrong magnetic order, or give one to a crystal that really has none.", "A U can give moments to a compound with one d electron that really has none, as it does the metal SrVO₃, and VO₂, whose ions really pair."], "caution": "Some of these results are doubtful; see the notes after them.", "values": {"formation_energy_eV_per_atom": -3.113, "energy_above_hull_meV_per_atom": 0, "band_gap_eV": 0.76, "gap_is_direct": false, "least_direct_gap_eV": 1.01, "density_g_per_cm3": 4.37, "volume_Å3_per_atom": 12.05, "magnetic_order": "ferromagnetic", "kind_of_order_is_decided_in_this_method": false, "net_moment_μB_per_formula_unit": 1.0, "dimensions_of_bonding": 3, "is_polar": false, "nearest_neighbours_Å": {"Mo–O": 1.91, "Sc–O": 2.07, "Ca–O": 2.31}, "neighbours": {"Ca": "8 O at 2.31 to 2.74 Å [1 more O at 3.23 Å]", "Sc": "6 O (2 at 2.07, 2 at 2.08 and 2 at 2.14 Å) [ScO₆ octahedron]", "Mo": "6 O (2 at 1.91, 2 at 2.00 and 2 at 2.01 Å) [MoO₆ octahedron]", "O1": "1 Mo at 1.91 Å, 1 Sc at 2.14 Å and 3 Ca (1 at 2.39, 1 at 2.65 and 1 at 2.74 Å)", "O2": "1 Mo at 2.01 Å, 1 Sc at 2.07 Å (Mo–O–Sc 147°) and 3 Ca (1 at 2.36, 1 at 2.63 and 1 at 2.73 Å)", "O3": "1 Mo at 2.00 Å, 1 Sc at 2.08 Å and 2 Ca at 2.31 and 2.39 Å"}, "shortest_distances_of_other_pairs_Å": {"Ca–Mo": 3.18, "Ca–Sc": 3.2, "Ca–Ca": 3.85, "Sc–Mo": 3.92}, "lowest_mixture_of_other_formulas": [{"formula": "CaSc2O4", "space_group": "Pnma", "share_of_atoms": 0.35, "formation_energy_eV_per_atom": -3.776, "structure_is_from": "the Materials Project"}, {"formula": "Ca3MoO6", "space_group": "R-3", "share_of_atoms": 0.25, "formation_energy_eV_per_atom": -2.917, "structure_is_from": "Alexandria"}, {"formula": "CaMoO3", "space_group": "P2_1/c", "share_of_atoms": 0.25, "formation_energy_eV_per_atom": -2.637, "structure_is_from": "the Materials Project"}, {"formula": "CaMoO4", "space_group": "I4_1/a", "share_of_atoms": 0.15, "formation_energy_eV_per_atom": -2.662, "structure_is_from": "the Materials Project"}], "energy_above_that_mixture_meV_per_atom": -4}, "structure": {"cell": {"a": 5.444, "b": 5.632, "c": 9.607, "beta": 125.09}, "sites": [["Ca", "4e", 0.2431, 0.0535, 0.7518], ["Sc", "2a", 0, 0, 0], ["Mo", "2d", 0.5, 0, 0.5], ["O", "4e", 0.1685, 0.1877, 0.455], ["O", "4e", 0.2554, 0.7047, 0.4485], ["O", "4e", 0.3497, 0.0333, 0.2554]], "relaxed_in": "r²SCAN+U (U = 2.7 eV on Mo)", "before_relaxation": {"source": "a calculated one from the Alexandria database", "space_group": "P2_1/c", "cell": {"a": 5.523, "b": 5.672, "c": 9.662, "beta": 124.57}, "sites": [["Ca", "4e", 0.2364, 0.0512, 0.7465], ["Sc", "2a", 0, 0, 0], ["Mo", "2d", 0.5, 0, 0.5], ["O", "4e", 0.1519, 0.1978, 0.4493], ["O", "4e", 0.2648, 0.7148, 0.45], ["O", "4e", 0.3497, 0.0348, 0.2539]]}}, "notes_on_the_results": {"notes": ["Through its 8 O, Ca shares faces with 1 Sc and 1 Mo, edges with 4 Ca, 2 Sc and 2 Mo, and corners with 6 Ca, 1 Sc and 1 Mo. Through its 6 O, Sc shares faces with 2 Ca, edges with 4 Ca, and corners with 2 Ca and 6 Mo. Through its 6 O, Mo shares faces with 2 Ca, edges with 4 Ca, and corners with 2 Ca and 6 Sc.", "The magnetic order is undecided, since the lowest states are too close to rank with confidence.", "The gap depends on the order: in r²SCAN+U and on the same k-points, another state, with opposed spins and no net moment, has a gap that is 0.37 eV wider.", "Occupations of the d shells' natural orbitals, out of 1 for each spin, with U = 2.7 eV on Mo: Mo, majority 0.97, 0.41, 0.38, 0.35, 0.33 and minority 0.38, 0.37, 0.30, 0.28, 0.23.", "The electrons with a U may settle in several states, and this is the lowest that a search found in this cell.", "The band gap is indirect, from the zone-boundary point k = (0.5, 0, −1) to Γ. Both edges of the gap belong to the majority spin. The least direct gap within one spin lies at a point near k = (0.05, 0, 0.37). Here k is in the reciprocal axes of the conventional cell."]}, "run_times": {"relaxation_and_ground_state": ["The learned potential PET-MAD, first guess at the structure, which DFT may not use (20 atoms): 13 s on 4 vCPUs (AMD EPYC).", "r²SCAN+U single point, 5 runs (20 atoms): from 11 s (24 k-points, spin-polarised, light settings) to 36 s (36 k-points, spin-polarised) on 4 vCPUs (AMD EPYC), summing to 92 s.", "r²SCAN+U single point, 14 runs (spin-polarised): from 11 s (20 atoms, 72 k-points, light settings) to 2.0 min (40 atoms, 80 k-points) on 16 vCPUs (AMD EPYC), summing to 8.5 min.", "r²SCAN+U search for the lowest filling of the orbitals, 2 runs (20 atoms, 12 k-points, spin-polarised, light settings): 13 s to 3.2 min each on 4 vCPUs (AMD EPYC).", "r²SCAN+U relaxation (20 atoms, 72 k-points, spin-polarised, 15 steps): 70 s on 16 vCPUs (AMD EPYC).", "r²SCAN+U single point with band energies, 3 runs (20 atoms, 160 k-points, spin-polarised): from 23 s (bands at 25 k-points) to 47 s (bands at 165 k-points) on 16 vCPUs (AMD EPYC), summing to 93 s.", "Together these used 3.3 vCPU-hours."]}}